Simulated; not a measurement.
{"formula": "InNbS2", "space_group": "P-6m2", "property": "band gap", "method": {"name": "HSE06, without phonons or spin–orbit coupling, but for the values that name the coupling", "program": "dft", "known_error": "In our tests HSE06 closed several narrow gaps, of up to 0.3 eV, and an optical one of 0.75 eV. A zero can also be false where the real crystal has a lower symmetry."}, "notes": ["The calculation keeps the crystal's symmetry, so it could miss a gap that needs orbitals or charges to order, or atoms to pair."], "values": {"band_gap_eV": 0.0, "band_gap_with_spin_orbit_eV": 0.0}, "structure": {"cell": {"a": 3.324, "c": 8.716}, "sites": [["In", "1a", 0, 0, 0], ["Nb", "1d", "1/3", "2/3", 0.5], ["S", "2g", 0, 0, 0.3212]], "relaxed_in": "r²SCAN", "starting_structure": "a calculated one from the Materials Project"}, "ground_state": {"method": "r²SCAN", "program": "dft", "energy_above_hull_meV_per_atom": 0, "band_gap_eV": 0.0, "magnetic_order": "none"}, "notes_on_the_results": {"notes": ["When HSE06 is made self-consistent with spin–orbit coupling, there is still no gap."]}, "run_times": {"this_property": ["HSE06 single point with band energies (4 atoms, 192 k-points, bands at 5 k-points): 37 s on 16 vCPUs (Intel Xeon).", "HSE06 single point (4 atoms, 192 k-points): 13 s on 16 vCPUs (AMD EPYC).", "r²SCAN+SOC single point with band energies (4 atoms, 400 k-points, with a search for the band edges): 26 s on 16 vCPUs (AMD EPYC).", "HSE06+SOC single point with band energies (4 atoms, 192 k-points, bands at 3 k-points): 2.0 min on 16 vCPUs (AMD EPYC).", "Together these used 53 vCPU-minutes."]}}